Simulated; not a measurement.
{"formula": "PtS2", "space_group": "P-3m1", "property": "self-trapping of a carrier as a small polaron", "of": {"carrier": "electron"}, "method": {"name": "r²SCAN+rVV10 supercell at one k-point, searched from several distortions in PBEsol, with the carrier's self-interaction avoided by taking its energy from an orbital of the distorted, neutral cell and its forces from a run with a twentieth of it", "program": "VASP 6.6.1, with our DFT code for the permittivities", "known_error": "In 34 cases in oxides and halides, of which only three were free holes, it agreed with measurement on whether a carrier traps itself."}, "notes": ["A starting distortion around a single atom was calculated for Pt, and for no other element.", "The values leave out spin–orbit coupling."], "caution": "The crystal's structure or ground state is in some doubt; see the notes after the results.", "values": {"trapping_energy_eV": 0.0}, "structure": {"cell": {"a": 3.552, "c": 5.128}, "sites": [["Pt", "1a", 0, 0, 0], ["S", "2d", "1/3", "2/3", 0.2391]], "relaxed_in": "r²SCAN+rVV10", "starting_structure": "a calculated one from the Open Quantum Materials Database"}, "ground_state": {"method": "r²SCAN+rVV10", "program": "our DFT code", "energy_above_hull_meV_per_atom": 0, "magnetic_order": "none"}, "notes_on_the_results": {"notes": ["The supercell has 54 atoms, and its images lie 10.7 Å apart. In that cell, at one mean-value k-point, away from Γ, VASP relaxed two starting distortions with PBEsol, in which none bound the electron, and then the likeliest of them with r²SCAN+rVV10. In r²SCAN+rVV10, at that k-point, the undistorted cell's lowest empty orbital is 60% on Pt and 40% on S, counting only what lies within spheres about the atoms, which would miss much of it if it is s-like.", "No self-trapped electron was found. From the likeliest starting structure it spread too far to count as localised in both functionals, even when the forces that it exerts on the atoms were artificially increased. So the trapping energy is given as 0. A large polaron, wider than the cell, isn't ruled out.", "The remaining notes are on the crystal's structure and ground state.", "The crystal's relaxation began in space group C2/m with 3 atoms in the primitive cell, and ended within 0.03 Å of the higher symmetry of space group P-3m1.", "At its size, the gap in r²SCAN+rVV10 is typically 20 to 40% too narrow, by our tests, and can be under half the real one."]}, "run_times": {"this_property": ["Our DFT code, r²SCAN single point, 2 runs (3 atoms): 4 s (240 k-points) and 8 s (864 k-points) on 4 vCPUs.", "Our DFT code, r²SCAN single point with band energies, 3 runs (3 atoms, 450 k-points): from 4 s (bands at 47 k-points) to 7 s (bands at 232 k-points) on 4 vCPUs, summing to 15 s.", "Our DFT code, r²SCAN DFPT Γ-point phonons, permittivity and Born charges with their ground state (3 atoms, 450 k-points, 1,323-point k-mesh for the density and further k-points of its own for the field's response): 48 s on 4 vCPUs (Intel Xeon)."]}}